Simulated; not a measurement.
{"formula": "PtRh2S4", "space_group": "Fd-3m", "property": "relaxed structure and formation energy", "method": {"name": "r²SCAN", "program": "dft", "known_error": "On compounds other than oxides and halides in our tests, it missed measured formation enthalpies by 0.06 eV per atom and volumes by 1.6% on average. Its competing phases and elements may have used one too. Put on one zero, their energies agreed within 0.13 meV per atom in nine of ten, but about one magnetic run in fifty ended in another state."}, "notes": ["A learned potential took the relaxation's first steps, and DFT finished it. No distortion of lower symmetry was looked for, except any that an order of spins or orbitals brings, so the crystal may be unstable against one.", "The values with spin–orbit coupling rest on a further run, with no atom moved. All the others leave it out.", "The hull is built from a list of measured and predicted phases of these elements, in the same method. Most of those were relaxed by a learned potential and then loosely by DFT, which in a few left the potential's cell as it was.", "In our tests the cohesive energies of 22 transition metals missed by 0.4 eV per atom on average, and a compound carries its elements' errors in proportion.", "The states at the Fermi level are averaged over about 0.1 eV.", "The formation energy is relative to fcc Pt, fcc Rh and orthorhombic S₈.", "Our list of phases has no other structure of this formula, so none was compared."], "structure": {"origin_choice": 2, "cell": {"a": 9.865}, "sites": [["Pt", "8a", 0.125, 0.125, 0.125], ["Rh", "16d", 0.5, 0.5, 0.5], ["S", "32e", 0.2602, 0.2602, 0.2602]], "relaxed_in": "r²SCAN", "before_relaxation": {"source": "a guess, made by putting other elements into another crystal's structure, and relaxing or resizing it with learned potentials", "space_group": "Fd-3m", "origin_choice": 2, "cell": {"a": 9.864}, "sites": [["Pt", "8a", 0.125, 0.125, 0.125], ["Rh", "16d", 0.5, 0.5, 0.5], ["S", "32e", 0.2601, 0.2601, 0.2601]]}}, "values": {"formation_energy_eV_per_atom": -0.517, "energy_above_hull_meV_per_atom": 86, "cohesive_energy_eV_per_atom": 4.57, "band_gap_eV": 0.0, "states_at_fermi_level_per_eV_per_atom": 0.53, "unenhanced_sommerfeld_coefficient_mJ_per_K2_per_mol_of_atoms": 1.26, "density_g_per_cm3": 7.32, "volume_Å3_per_atom": 17.14, "magnetic_order": "none", "formation_energy_with_spin_orbit_eV_per_atom": -0.514, "band_gap_with_spin_orbit_eV": 0.0, "states_at_fermi_level_with_spin_orbit_per_eV_per_atom": 0.48, "dimensions_of_bonding": 3, "is_polar": false, "nearest_neighbours_Å": {"Pt–S": 2.31, "Rh–S": 2.37}, "neighbours": {"Pt": "4 S at 2.31 Å [PtS₄ tetrahedron]", "Rh": "6 S at 2.37 Å [RhS₆ octahedron, angles 85 to 95°]", "S": "1 Pt at 2.31 Å and 3 Rh at 2.37 Å"}, "shortest_distances_of_other_pairs_Å": {"Rh–Rh": 3.49}, "lowest_mixture_of_other_formulas": [{"formula": "Rh2S3", "space_group": "Pbcn", "share_of_atoms": 0.714, "formation_energy_eV_per_atom": -0.626, "structure_is_from": "the Materials Project"}, {"formula": "PtS", "space_group": "P4_2/mmc", "share_of_atoms": 0.286, "formation_energy_eV_per_atom": -0.546, "structure_is_from": "the Materials Project"}], "energy_above_that_mixture_meV_per_atom": 86}, "notes_on_the_results": {"notes": ["Through its 4 S, Pt shares corners with 12 Rh. Through its 6 S, Rh shares edges with 6 Rh, and corners with 6 Pt.", "The relaxed crystal is itself among the listed phases, one built by analogy with a form of NiRh₂S₄.", "No lower state came from starting with parallel or opposed spins."]}, "run_times": {"relaxation_and_ground_state": ["The learned potential PET-MAD, first guess at the structure, which DFT may not use (14 atoms): 13 s on 4 vCPUs (AMD EPYC).", "r²SCAN single point, 8 runs (14 atoms): from 7 s (5×5×5 k-mesh, light settings) to 14 s (5×5×5 k-mesh, spin-polarised, light settings) on 4 vCPUs (AMD EPYC), summing to 88 s.", "r²SCAN single point, 2 runs (28 atoms, 64 k-points, spin-polarised, light settings): 12 to 13 s each on 16 vCPUs (AMD EPYC).", "r²SCAN relaxation (14 atoms, 6×6×6 k-mesh, 2 steps): 8 s on 16 vCPUs (AMD EPYC).", "r²SCAN single point with band energies (14 atoms, 6×6×6 k-mesh, bands at 45 k-points): 23 s on 4 vCPUs (AMD EPYC).", "r²SCAN single point with density of states (14 atoms, 5×5×5 k-mesh, 10×10×10 k-mesh for the density of states): 19 s on 4 vCPUs (AMD EPYC).", "r²SCAN+SOC single point with density of states (14 atoms, 5×5×5 k-mesh, 10×10×10 k-mesh for the density of states): 21 s on 16 vCPUs (AMD EPYC).", "Together these used 24 vCPU-minutes."]}}